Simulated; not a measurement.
{"formula": "YAg3Te3", "space_group": "R-3", "property": "relaxed structure and formation energy", "method": {"name": "r²SCAN+rVV10", "program": "dft", "known_error": "On compounds with a large volume per atom in our tests, it missed measured formation enthalpies by 0.06 eV per atom and volumes by 1.7% on average. Its competing phases and elements may have used any of our builds. Put on one zero, their energies agreed within 0.13 meV per atom in nine of ten, but about one magnetic run in fifty ended in another state."}, "notes": ["A learned potential took the relaxation's first steps, and DFT finished it. No distortion of lower symmetry was looked for, except any that an order of spins or orbitals brings, so the crystal may be unstable against one.", "The values with spin–orbit coupling rest on a further run, with no atom moved. All the others leave it out.", "The hull is built from a list of measured and predicted phases of these elements, in the same method. Most of those were relaxed by a learned potential and then loosely by DFT, which in a few left the potential's cell as it was.", "In our tests the cohesive energies of 22 transition metals missed by 0.4 eV per atom on average, and a compound carries its elements' errors in proportion.", "The formation energy is relative to fcc Ag, hcp Y (ferromagnetic in r²SCAN+rVV10, unlike the real metal; the moments lower that metal by about 40 meV per Y atom) and trigonal Te.", "Our list of phases has no other structure of this formula, so none was compared.", "r²SCAN+rVV10 puts Cu's and Ag's filled d levels too high, so such a compound's gap is typically 0.6 to 1.1 eV too narrow, and can close.", "With spin–orbit coupling a gap in r²SCAN+rVV10 is usually too narrow, so it needn't be nearer the real one than the gap without."], "structure": {"cell": {"a": 7.726, "c": 21.998}, "sites": [["Ag", "18f", 0.0058, 0.3626, 0.3693], ["Y", "6c", 0, 0, 0.1677], ["Te", "18f", 0.0007, 0.3187, 0.5734]], "relaxed_in": "r²SCAN+rVV10", "before_relaxation": {"source": "a calculated one from the Open Quantum Materials Database", "space_group": "R-3", "cell": {"a": 7.839, "c": 21.94}, "sites": [["Ag", "18f", 0.0042, 0.3596, 0.3711], ["Y", "6c", 0, 0, 0.1675], ["Te", "18f", 0, 0.3213, 0.5734]]}}, "values": {"formation_energy_eV_per_atom": -0.643, "energy_above_hull_meV_per_atom": 11, "cohesive_energy_eV_per_atom": 3.69, "band_gap_eV": 1.38, "gap_is_direct": true, "least_direct_gap_eV": 1.38, "density_g_per_cm3": 6.97, "volume_Å3_per_atom": 27.08, "magnetic_order": "none", "formation_energy_with_spin_orbit_eV_per_atom": -0.634, "band_gap_with_spin_orbit_eV": 1.13, "least_direct_gap_with_spin_orbit_eV": 1.13, "dimensions_of_bonding": 3, "is_polar": false, "nearest_neighbours_Å": {"Ag–Te": 2.79, "Y–Te": 3.08}, "neighbours": {"Ag": "4 Te at 2.79 to 2.94 Å and 3 Ag (2 at 2.97 and 1 at 3.16 Å) [AgTe₄ tetrahedron, angles 94 to 120°]", "Y": "6 Te (3 at 3.08 and 3 at 3.10 Å) [YTe₆ octahedron, angles 82 to 96°]", "Te": "4 Ag at 2.79 to 2.94 Å and 2 Y at 3.08 and 3.10 Å"}, "shortest_distances_of_other_pairs_Å": {"Ag–Y": 3.76}, "lowest_mixture_of_other_formulas": [{"formula": "Ag2Te", "space_group": "P2_1/c", "share_of_atoms": 0.643, "formation_energy_eV_per_atom": -0.081, "structure_is_from": "the Materials Project"}, {"formula": "Y2Te3", "space_group": "Fddd", "share_of_atoms": 0.357, "formation_energy_eV_per_atom": -1.685, "structure_is_from": "the Materials Project"}], "energy_above_that_mixture_meV_per_atom": 11}, "notes_on_the_results": {"notes": ["Through its 4 Te, Ag shares edges with 3 Ag and 2 Y, and corners with 6 Ag (Ag–Te–Ag 96 to 111°) and 4 Y. Through its 6 Te, Y shares edges with 6 Ag and 3 Y, and corners with 12 Ag.", "No moments survive from a start with parallel spins.", "The band gap is direct, at Γ."]}, "run_times": {"relaxation_and_ground_state": ["The learned potential PET-MAD, first guess at the structure, which DFT may not use (14 atoms): 10 s on 4 vCPUs (Intel Xeon).", "r²SCAN+rVV10 single point, 2 runs (14 atoms): 9 s (16 k-points) and 17 s (25 k-points, spin-polarised) on 4 vCPUs (AMD EPYC).", "r²SCAN+rVV10 single point (14 atoms, 100 k-points): 8 s on 16 vCPUs (AMD EPYC).", "r²SCAN+rVV10 relaxation (14 atoms, 25 k-points, 7 steps): 11 s on 16 vCPUs (AMD EPYC).", "r²SCAN+rVV10 single point with band energies (14 atoms, 3×3×3 k-mesh, bands at 52 k-points): 10 s on 16 vCPUs (AMD EPYC).", "r²SCAN+rVV10 single point with band energies (14 atoms, 3×3×3 k-mesh, bands at 4 k-points): 10 s on 4 vCPUs (AMD EPYC).", "r²SCAN+rVV10+SOC single point with band energies, 2 runs (14 atoms, 16 k-points): 12 s (bands at 8 k-points) and 21 s (with a search for the band edges over many further k-points) on 16 vCPUs (AMD EPYC).", "Together these used 20 vCPU-minutes."]}}